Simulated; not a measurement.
{"formula": "Ba3Ce2ThBi6", "space_group": "C2/m", "property": "plasma frequency and Fermi velocity", "method": {"name": "r²SCAN+rVV10", "program": "The DFT code and BoltzTraP2 26.3.1", "known_error": "In our tests on 28 metals, its plasma frequencies missed the measured ones by 13% in the median and were mostly too high, most of all in the magnets Fe and FeSn, at 1.7 and 2.6 times the measured."}, "notes": ["BoltzTraP2 interpolated the bands from 366 irreducible k-points. The sums over the Fermi surface are at 300 K, without spin–orbit coupling. The plasma frequency is Drude's, unscreened. All electrons are taken to have one mean free path λ, which isn't calculated. Correlations that make electrons heavier are left out.", "These are the figures of the magnetic order that is given, and can change much with that order.", "Where Ce's 4f states lie at the Fermi level, their correlation can make the real velocity and plasma frequency far lower.", "The remaining notes are on the crystal's structure and ground state.", "r²SCAN leaves the 4f electron of trivalent Ce at the Fermi level, which can make an insulator a metal. A partly filled 4f shell has several states in r²SCAN, and a calculation can end in one that is up to 0.1 eV per atom above the lowest."], "caution": "Some of these results are doubtful; see the notes after them.", "values": {"plasma_frequency_eV": 0.81, "rms_fermi_velocity_1e5_m_per_s": 1.91, "resistivity_times_mean_free_path_1e-16_ohm_m2": 156, "lowest_plasma_frequency_eV": 0.78, "highest_plasma_frequency_eV": 0.83, "resistivity_times_mean_free_path_along_best_axis_1e-16_ohm_m2": 149, "resistivity_times_mean_free_path_along_worst_axis_1e-16_ohm_m2": 165}, "structure": {"cell": {"a": 8.267, "b": 14.316, "c": 8.37, "beta": 109.22}, "sites": [["Ba", "2a", 0, 0, 0], ["Ba", "4g", 0, 0.3336, 0], ["Ce", "4h", 0, 0.1668, 0.5], ["Th", "2d", 0, 0.5, 0.5], ["Bi", "4i", 0.2371, 0, 0.7154], ["Bi", "8j", 0.2392, 0.3327, 0.7155]], "relaxed_in": "r²SCAN+rVV10", "starting_structure": "a calculated one from the Alexandria database"}, "ground_state": {"method": "r²SCAN+rVV10", "program": "dft", "energy_above_hull_meV_per_atom": 58, "magnetic_order": "antiferromagnetic"}, "notes_on_the_results": {"notes": ["The plasma frequency is 0.78 eV at 3° from c and 0.83 across that direction, with a root mean square of 0.81. On their own k-mesh, these sums have 0.27 states per eV and atom at the Fermi level.", "The resistivity times λ is 149 × 10⁻¹⁶ Ω m² at 4° from [101], 156 along b and 165 at 4° from [10−1], with a harmonic mean of 156.", "In this method it has few carriers, whose number rests on a slight overlap of the bands, so these figures are only rough.", "The remaining notes are on the crystal's structure and ground state.", "Only some starts reach its moments, and DFT often gives such a metal moments that the real one lacks, so this one's may not be real.", "Spin–orbit coupling takes the ground state's density of states at the Fermi level from 0.29 to 0.48 per eV per atom."]}, "run_times": {"this_property": ["r²SCAN+rVV10 single point with band energies, 5 runs (12 atoms, 192 k-points, spin-polarised): from 2.8 min (bands at 55 k-points) to 9.3 min (bands at 320 k-points) on 16 vCPUs (Intel Xeon), summing to 28 min.", "BoltzTraP2, band interpolation and Boltzmann transport, 3 runs (12 atoms, 18 bands): from 4 s (55 irreducible k-points) to 6 s (366 irreducible k-points) on 4 vCPUs (AMD EPYC), summing to 15 s.", "Together these used 7.4 vCPU-hours."]}}